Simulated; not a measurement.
{"formula": "KNa3Au2Bi2", "space_group": "Pm", "property": "refractive index and optical absorption", "method": {"name": "r²SCAN+rVV10 by independent particles, moved to HSE06's gap, without excitons, local fields, phonons or spin–orbit coupling", "program": "dft", "known_error": "In our tests on 54 crystals with direct gaps over 1.2 eV, it missed the refractive index measured below the gap by 3% on average, while Abbe numbers were about a quarter too high, and absorption near the edge was often only half the measured."}, "notes": ["If p, d or f levels of Au and Bi form a band edge, spin–orbit coupling mixes them, which can brighten a weak or forbidden transition, though not one that parity forbids, and can shrink the spread between polarisations.", "The onsets share the error of HSE06's gap. In our tests on 56 compounds of Tl, Pb or Bi, HSE06 without spin–orbit coupling missed the measured gap by 0.5 eV on average, and was usually too wide.", "Coordinates of k are in the reciprocal axes of the conventional cell.", "The remaining notes are on the crystal's structure and ground state.", "The ground state's two gaps alone don't show whether spin–orbit coupling has inverted the bands.", "Without spin–orbit coupling, the gap in r²SCAN+rVV10 of a compound of Pb, Bi or Po can be far wider than the real one, as it is in PbTe and Bi₂Te₃.", "With spin–orbit coupling a gap in r²SCAN+rVV10 is usually too narrow, unless the bands are inverted, so it needn't be nearer the real one than the gap without."], "caution": "Some of these results are doubtful; see the notes after them.", "values": {"refractive_index_at_long_wavelengths": 3.83, "electronic_permittivity": 14.7, "refractive_index_at_589_nm": 3.39, "refractive_index_at_589_nm_by_polarisation": {"along b": 2.87, "at 41° from a": 4.0, "at 28° from c": 3.64}, "birefringence_at_long_wavelengths": 1.587, "birefringence_at_589_nm": 1.138, "abbe_number": null, "onset_of_direct_absorption_at_1_per_μm_eV": 1.03, "onset_above_band_gap_eV": 0.32, "onset_of_direct_absorption_at_10_per_μm_eV": 1.23, "direct_absorption_at_589_nm_per_μm": 52, "efficiency_of_an_ideal_solar_cell_0.5_μm_thick_by_direct_absorption_percent": 18.8}, "structure": {"cell": {"a": 5.933, "b": 5.928, "c": 6.576, "beta": 103.38}, "sites": [["K", "1a", 0, 0, 0], ["Na", "1a", 0.3826, 0, 0.6667], ["Na", "1b", 0.0639, 0.5, 0.3009], ["Na", "1b", 0.6841, 0.5, 0.6203], ["Au", "2c", 0.5425, 0.2527, 0.1533], ["Bi", "1a", 0.8249, 0, 0.4637], ["Bi", "1b", 0.2512, 0.5, 0.8425]], "relaxed_in": "r²SCAN+rVV10", "starting_structure": "a calculated one from the Open Quantum Materials Database"}, "ground_state": {"method": "r²SCAN+rVV10", "program": "dft", "energy_above_hull_meV_per_atom": 18, "magnetic_order": "none"}, "notes_on_the_results": {"notes": ["Every transition is moved up by 0.14 eV, which makes the least direct gap 0.95 eV, as in HSE06. The band gap in HSE06 is 0.71 eV, and without phonons nothing is absorbed between the two.", "The transition across r²SCAN+rVV10's least direct gap, at the zone-boundary point k = (0.5, 0, −0.5), is weak: its Kane energy 2|p|²/m is 0.68 eV, as a mean over polarisations. The first transition at that point whose mean Kane energy is 1 eV or more lies 0.47 eV higher.", "Some polarisation reaches 1 per μm at 0.97 eV, and at 1.23 eV all of them do, a spread of 0.26 eV. The first polarisation lies at 30° from c and the last nearly perpendicular to the bc plane, 66° apart.", "Up to 8 eV, the mean ε₂, smoothed by 0.1 eV, has a peak of 21 at 1.9 eV.", "Light of 589 nm lies above the direct gap, so the index there is the real part of a complex one, which we haven't tested and which can change fast with the wavelength. The mean index doesn't rise from 656 nm to 486, where it is 4.16 and 3.00, so it has no Abbe number.", "Sunlight (AM1.5G) offers 60.1 mA/cm² above the band gap of 0.71 eV, of which a film 500 nm thick on a mirror, with no reflection at its front, absorbs 47.7 by direct transitions. With only the radiative loss of a perfect absorber with that gap, a film's efficiency would be 18.8%.", "Spin–orbit coupling, which is left out, narrows the least direct gap by 0.24 eV, and may move the onsets by as much. A solar cell's efficiency could be far from this one.", "Spin–orbit coupling may invert these bands, which would make this spectrum's edge false."]}, "run_times": {"this_property": ["HSE06 single point with band energies (8 atoms, 80 k-points, bands at 6 k-points): 44 s on 16 vCPUs (Intel Xeon).", "r²SCAN+rVV10 single point with independent-particle optics (8 atoms, 150 k-points, 75-point k-mesh for the optics, 93 bands, k·p interpolation between the k-points): 73 s on 4 vCPUs (Intel Xeon).", "r²SCAN+rVV10 single point with independent-particle optics (8 atoms, 150 k-points, 1 k-point for the optics, 13 empty bands): 49 s on 4 vCPUs (Intel Xeon).", "Together these used 20 vCPU-minutes."]}}